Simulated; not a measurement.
{"formula": "Hf2N2S", "space_group": "P-3m1", "property": "point defect", "of": {"defect": "Al on Hf's site"}, "method": {"name": "HSE06 supercell at one k-point, with the atoms held where r²SCAN left them after a search in PBEsol, and corrected for its size", "program": "VASP 6.6.1, with our DFT code for the band gap and the permittivities, and pydefect 0.10.1 for the correction"}, "notes": ["Charges from +1 to −1 were calculated, in a supercell of 60 atoms whose images lie 9.6 Å apart. There, at one mean-value k-point, away from Γ, VASP relaxed nine defect structures with PBEsol, and then, with r²SCAN, the best at each charge that the defect held. A relaxation stops, often at its first step in the second functional, once it is predicted to gain under 4 meV more in the first or 8 meV in the second, and that gain is counted. One that runs out of steps may have up to 50 meV left. The size correction (after Kumagai and Oba) uses a static permittivity of 21 to 25 by axis.", "Only the nearest neighbours are listed, so longer bonds may be left out.", "A shallow level's depth isn't the hybrid's own, since the model takes its mass and permittivity from the study in r²SCAN.", "The remaining notes are on the crystal's structure and ground state.", "A real form can lie above another if it is made at high pressure or temperature. DFT can also misrank two forms, as r²SCAN puts rutile above anatase, and hcp Co above bcc.", "The gap in r²SCAN is typically 20 to 30% too narrow, by our tests."], "caution": "Some of these results are doubtful; see the notes after them.", "structure": {"cell": {"a": 3.579, "c": 6.418}, "sites": [["Hf", "2d", "1/3", "2/3", 0.2966], ["N", "2d", "1/3", "2/3", 0.6342], ["S", "1a", 0, 0, 0]], "relaxed_in": "r²SCAN", "starting_structure": "a calculated one from the Materials Project"}, "values": {"host_band_gap_eV": 1.76, "stable_charges": [0, -1], "transition_levels": [{"charges": "0/-1", "above_valence_band_eV": 0.01, "below_conduction_band_eV": 1.75, "kind": "shallow acceptor"}]}, "ground_state": {"method": "r²SCAN", "program": "our DFT code", "energy_above_hull_meV_per_atom": 15, "magnetic_order": "none"}, "notes_on_the_results": {"notes": ["VASP then ran HSE06 on two of the defect's structures and on the perfect cell, with the atoms held. Those are the states that were stable in r²SCAN or might become so, and the hybrid hasn't tested any other charge. The valence-band top is the perfect cell's highest level, moved by r²SCAN's step from its k-point to the true top, and the gap of 1.8 eV is HSE06's by our DFT code. These values leave out spin–orbit coupling, which hardly changes the ground state's gap.", "As the Fermi level rises through the gap, the defect's charge goes from 0 to −1. (0/−1) is shallow: no deeper state of its hole was found, and a hydrogen-like model with a calculated band mass of 0.43 free-electron masses binds it by roughly 0.011 eV. No positive state was found to be stable in the gap.", "Counting from the valence-band top, the study from r²SCAN's energies, in the same gap, has (0/−1) shallow, about 0.011 eV from the valence-band top by a hydrogen-like model.", "At a charge of −1, it has 4 N at 1.93 Å, where Hf had 4 N at 2.11 to 2.17 Å and 3 S at 2.81 Å (of which 3 S are now 3.23 Å away), and lies 0.4 Å off the site.", "In HSE06 some of the charge is in a band at a charge of 0, so that state is left out.", "These further numbers aren't settled. A state at a charge of 0 isn't counted, since some of the charge is in a band. If it is counted, then by HSE06's own states, at 0 and −1, (0/−1) lies 0.19 eV inside the valence band. The energy of so spread a hole depends on the cell. At its one k-point, the perfect crystal's highest filled level lies 0.46 eV below the valence-band top, and the hole gains up to 0.15 eV by exchange with itself.", "The remaining notes are on the crystal's structure and ground state.", "The crystal lies 15 meV per atom above another structure of this formula, one built by analogy with a form of Zr₂N₂S, in space group P6_3/mmc."], "on_the_method": {"known_error": "Only two deep acceptors' levels were checked, which were 0.06 and 0.13 eV deeper than measured."}}, "run_times": {"this_property": ["Our DFT code, r²SCAN single point (5 atoms, 196 k-points): 5 s on 4 vCPUs (AMD EPYC).", "Our DFT code, HSE06 single point (5 atoms, 243 k-points): 13 s on 16 vCPUs (AMD EPYC).", "Our DFT code, r²SCAN single point with band energies (5 atoms, 320 k-points, bands at 4 k-points): 5 s on 4 vCPUs (AMD EPYC).", "Our DFT code, r²SCAN DFPT Γ-point phonons, permittivity and Born charges with their ground state (5 atoms, 243 k-points, further k-points of its own for the field's response): 32 s on 4 vCPUs (AMD EPYC).", "pydefect, finite-size charge corrections, 11 runs: 2 to 3 s each on 4 vCPUs (AMD EPYC), summing to 26 s.", "Its runs, timed or not, include those on the perfect crystal, and the semilocal search for the defect's structures."]}}